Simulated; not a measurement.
{"formula": "Yb3Sn5", "space_group": "Cmcm", "property": "optical response and colour of a metal", "method": {"name": "r²SCAN", "program": "dft", "known_error": "In our tests on 21 metals, its reflectance near 633 nm missed the measured one by 4 percentage points in the median, but by 19 to 28 in copper, TiN and AuAl₂, and in an earlier test by 38 in VN."}, "notes": ["The spectrum is that of independent particles, without local fields or spin–orbit coupling. The free electrons' damping isn't calculated, but taken as 0.1 eV. The transitions between bands are smeared by 0.1 eV, and their lifetimes, which would smooth peaks and dips, are left out.", "A reflectance is a flat surface's at normal incidence, and the colour is that of its mirror reflection in daylight. They and ε are means over polarisations. The film is free-standing and has that mean ε, and the sunlight is AM1.5G. The sphere is far smaller than the wavelength, and a value for a range is a mean over photon energy.", "Correlation, which makes the electrons of a narrow f band heavier, is left out, so the real plasma energies are probably lower. r²SCAN misplaces the f levels of Yb, so the transitions from or to them are unreliable.", "The lowest plasmon is taken as the first energy at which ε₁ rises through zero with an ε₂ under 2, or under 5 if that zero is sharp. The strongest peak of energy loss can lie far higher. Over 8 eV ε₁ often grazes zero, so the plasmon can be many eV wide, and another zero could have counted. Its energy hasn't been tested against measurement.", "The remaining notes are on the crystal's structure and ground state.", "r²SCAN binds trivalent Yb too weakly, by about 0.6 eV for each Yb atom beyond its usual error, and divalent YbCl₂ by 0.4, in our tests against measurement. It also puts Yb's filled 4f levels too high, which narrows the gap of a compound of divalent Yb or closes it."], "caution": "The crystal's structure or ground state is in some doubt; see the notes after the results.", "structure": {"cell": {"a": 10.136, "b": 8.131, "c": 10.258}, "sites": [["Yb", "4c", 0, 0.1258, 0.25], ["Yb", "8e", 0.2939, 0, 0], ["Sn", "4c", 0, 0.5171, 0.25], ["Sn", "8f", 0, 0.1936, 0.5443], ["Sn", "8g", 0.2144, 0.7807, 0.25]], "relaxed_in": "r²SCAN", "starting_structure": "a measured one from the Crystallography Open Database"}, "values": {"unscreened_plasma_energy_of_free_electrons_eV": 2.66, "least_unscreened_plasma_energy_over_polarisations_eV": 2.43, "polarisation_of_plasmon_and_onset": "along c", "lowest_plasmon_eV": 13.41, "interband_onset_eV": null, "reflectance_percent": {"450 nm": 60, "550 nm": 64, "633 nm": 63, "650 nm": 63}, "permittivity_at_633_nm": {"ε1": -5.2, "ε2": 29}, "interband_ε2": {"0.5 eV": 70, "0.75 eV": 67, "1 eV": 43, "1.25 eV": 37, "1.5 eV": 32, "2 eV": 28, "3 eV": 14, "5 eV": 7.4}, "plasmonic_quality_−ε1/ε2_at_633_nm": 0.18, "colour_CIELAB": {"L*": 84, "a*": -1, "b*": 3, "C*": 3}, "sunlight_absorbed_by_an_opaque_piece_percent": 37, "daylight_through_a_10_nm_film_percent": 17, "width_of_hyperbolic_range_eV": 0.0, "absorption_of_a_small_sphere_in_water_um2_per_um3": {"400 to 700 nm": 13, "700 to 1350 nm": 4.1}, "mean_interband_ε2_from_800_to_2500_nm": 49}, "ground_state": {"method": "r²SCAN", "program": "dft", "energy_above_hull_meV_per_atom": 0, "magnetic_order": "none"}, "notes_on_the_results": {"notes": ["The free electrons' plasma energy is 2.66 eV (2.4 along a, 2.6 along b and 2.9 along c). The plasmon is given for light polarised along c, where the crystal conducts best. That polarisation's ε₁ first rises through zero at 0.46 eV, but with an ε₂ of 77 that is too damped to count as a plasmon. The lowest zero that is sharp, or has little loss, is the plasmon at 13.41 eV.", "For light polarised along c, the ε₂ of the transitions between bands is already over 1 at 0.3 eV, the lowest energy that is looked at, so no onset is given. A clear window, in which it stays under 1 just above the plasmon, is looked for only where the plasmon lies under 5 eV.", "At 633 nm, depending on the polarisation, it reflects 66% along a, 62% along b and 60% along c, a contrast of 6 points.", "The absorption of a small sphere of it in water has no strong, clear peak between 0.5 and 5 eV, but rises to 71 μm² per μm³ by 5 eV. The sphere's plasmon needs ε₁ near −3.5 and a small ε₂.", "From 0.93 eV to 1.83 eV, ε₁ is negative for one polarisation and positive for another, and that is the widest of several such stretches. But to count as hyperbolic it has to be larger in size than ε₂ in both, and no such range is 0.05 eV wide. Within that stretch it comes nearest at 1.40 eV, where ε is −7.0 + 36i along a, 8.2 + 36i along b and −4.1 + 30i along c.", "The remaining notes are on the crystal's structure and ground state.", "Learned potentials relaxed some other structures of this formula and put them higher, and DFT didn't calculate them, so one may still be lower.", "Spin–orbit coupling takes the ground state's density of states at the Fermi level from 0.54 to 1.09 per eV per atom. So large a change may come from a sharp peak, and is then unreliable."]}, "run_times": {"this_property": ["r²SCAN single point with independent-particle optics (16 atoms, 144 k-points, 72-point k-mesh for the optics, 289 bands, k·p interpolation between the k-points): 2.0 min on 16 vCPUs (AMD EPYC)."]}}